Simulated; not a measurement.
{"formula": "PuSe", "space_group": "R-3m", "property": "orbital make-up of the electronic states", "method": {"name": "r²SCAN, with Löwdin's projections of the states", "program": "our DFT code", "known_error": "In our tests on 61 crystals, our DFT code and VASP agreed within 0.05 eV on a centre and 1 point on a share nine times in ten, but another choice of orbitals often changes a share by 10 to 60% of itself, and typically moves a centre by 0.1 eV, or by 0.3 for an early metal's d and 0.7 for a metal's p."}, "notes": ["Our DFT code projects the states on free atoms' orbitals, made orthogonal by Löwdin's method, and our own script averages over energy, so counts and shares are approximate.", "A shell's centre is the mean energy of the middle 80% of its filled states, over all its element's atoms, and its marks are the means around their 10% and 90% points. Its count includes its share of the bonds, so a formally empty shell has one too.", "Energies are from the Fermi level, and states are counted down to −12 eV, or −17 for Pu 6d and Se 4p. A shell may have gaps between its marks, so its centre is a mean and needn't be a level. Weight in a distant band can pull a mark far out, and the centre too.", "In reality the 5f states of Pu are much changed by spin–orbit coupling and by correlation, which are left out, so their figures are only a rough guide.", "Densities of states are of both spins, and are converged to about 5%, except beside narrow peaks and in dips. Those at the Fermi level are averaged over about 0.1 eV, so beside a steep edge they take in its tail.", "The rest of the states lies in shells that aren't named, such as most elements' outer s, or in no orbital, as between the atoms. Most metals' empty p shells aren't projected on, so their neighbours' counts and shares take in part of that weight.", "The d shell of Pu is wide enough to take in part of the neighbours' states, so its weight in the filled states and at the Fermi level can be too high.", "These states are calculated without spin–orbit coupling, which would split Se 4p.", "The remaining notes are on the crystal's structure and ground state.", "A partly filled 5f shell has several states in r²SCAN, and a calculation can end in one that is up to 0.1 eV per atom above the lowest, with another gap and another ranking of the magnetic orders. In our tests, r²SCAN's volumes for metals with moments on plutonium ran from 6% too small to 10% too large. An order of the 5f electrons can distort a crystal far more here than it really does: in our tests it strained a cubic one by 3.5%.", "The ground state's moments on plutonium are the spins alone, without the orbital moments that spin–orbit coupling brings. The real moments on plutonium, and their order, may be quite different, and in many such metals they vanish.", "DFT can miss strong correlation in the 5f bands of plutonium, so the real states at the Fermi level may be quite different.", "r²SCAN can give a metal moments that are too large, or that the real one lacks, and can choose the wrong order."], "caution": "Some of these results are doubtful; see the notes after them.", "values": {"filled_shells": {"Pu 6d": {"electrons_per_atom": 2.1, "centre_eV": null, "lower_mark_eV": null, "upper_mark_eV": -0.5}, "Pu 5f": {"electrons_per_atom": 5.5, "centre_eV": -1.07, "lower_mark_eV": -2.0, "upper_mark_eV": -0.4}, "Se 4p": {"electrons_per_atom": 4.2, "centre_eV": -4.37, "lower_mark_eV": -5.6, "upper_mark_eV": -3.6}}, "states_at_the_fermi_level_per_eV_per_atom": 0.7, "mean_states_per_eV_per_atom_in_ranges_from_the_fermi_level": {"−1.5 to 0 eV": 1.76, "−0.3 to 0 eV": 0.43, "0 to 0.3 eV": 2.08, "0 to 1.5 eV": 0.85}, "shares_at_the_fermi_level_percent": {"Pu 5f": 89, "Pu 6d": 6, "Se 4p": 4, "the rest": 1}, "states_at_the_fermi_level_per_eV_per_atom_of_its_element": {"Pu 6d": 0.086, "Pu 5f": 1.24, "Se 4p": 0.062}}, "structure": {"cell": {"a": 4.072, "c": 10.668}, "sites": [["Pu", "3a", 0, 0, 0], ["Se", "3b", 0, 0, 0.5]], "relaxed_in": "r²SCAN", "starting_structure": "a measured one from the Crystallography Open Database"}, "ground_state": {"method": "r²SCAN", "program": "our DFT code", "energy_above_hull_meV_per_atom": 0, "magnetic_order": "antiferromagnetic"}, "notes_on_the_results": {"notes": ["Part of Pu 6d lies far down, among the s bands, which pull its lower mark down to −12.7 eV, and can pull its centre too, which comes out at −4.29 eV, so neither is given as a value.", "Averaged over about 0.1 eV, the curve that gives the ranges' means has 1.203 at its own Fermi level, so the figures at the Fermi level depend much on how the states are smeared and sampled.", "Within 1.5 eV of the Fermi level the density of states, per eV and atom and averaged over about 0.1 eV, is highest (4.89) at −1.20 eV. It stays above half of that from −1.33 to −1.07 eV. Within 1.5 eV of the Fermi level it is lowest (0.29) at +0.80 eV.", "The remaining notes are on the crystal's structure and ground state.", "Its volume ends 6% larger than in the measured structure from which it began, which is beyond the usual error.", "The crystal's relaxation began in space group Fm-3m with 2 atoms in the primitive cell, and didn't keep that symmetry."]}, "run_times": {"this_property": ["Our DFT code, r²SCAN single point with density of states (4 atoms, 10×10×10 k-mesh, 19×19×19 k-mesh for the density of states, spin-polarised): 16 s on 16 vCPUs (AMD EPYC)."]}}